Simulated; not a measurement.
{"formula": "Zn2OS", "space_group": "I-42d", "property": "point defect", "of": {"defect": "S vacancy"}, "method": {"name": "r²SCAN supercell at one k-point, searched from several starting structures in PBEsol, corrected for its size, and set against HSE06's band edges", "program": "VASP 6.6.1, with our DFT code for the band edges and the permittivity, and pydefect 0.10.1 for the correction", "known_error": "Seven anion vacancies' levels were 0.6 eV from measured ones on average; formation energies were 0.5 eV off for Schottky and Frenkel pairs, nearly all in halides, and a like calculation of neutral oxygen vacancies was 0.8 eV off."}, "notes": ["Charges from +2 to 0 were calculated, in a supercell of 64 atoms whose images lie 9.9 Å apart. There, at one mean-value k-point, away from Γ, VASP relaxed seven defect structures with PBEsol, and then, with r²SCAN, the best at each charge that the defect held. A relaxation stops, often at its first step in the second functional, once it is predicted to gain under 4 meV more in the first or 8 meV in the second, and that gain is counted. One that runs out of steps may have up to 50 meV left. The size correction (after Kumagai and Oba) uses a static permittivity of 9.4 to 9.7 by axis.", "The remaining notes are on the crystal's structure and ground state.", "The gap of an oxide of Zn, Cd, In or tetravalent Sn in r²SCAN is often half the real one."], "caution": "Some of these results are doubtful; see the notes after them.", "values": {"host_band_gap_eV": 2.56, "stable_charges": [2, 0], "further_charges_may_be_stable": true, "transition_levels": [{"charges": "+2/0", "above_valence_band_eV": 1.87, "below_conduction_band_eV": 0.68}], "formation_energy_with_fermi_level_at_valence_band_top_eV": {"+2": -2.1, "+1": 0.03, "0": 1.65}, "formation_energy_with_fermi_level_in_mid_gap_eV": 0.46, "growth_for_these_energies": {"favours_the_defect": "most", "chemical_potentials_from_elements_at_0_K_eV": {"S": -1.96}, "in_equilibrium_with": ["the phases into which the crystal would decompose, in its place", "elemental Zn", "solid ZnS from the Materials Project"]}, "opposite_growth": {"chemical_potentials_from_elements_at_0_K_eV": {"S": -0.55}, "in_equilibrium_with": ["the phases into which the crystal would decompose, in its place", "solid ZnO from the Materials Project", "solid ZnS from the Materials Project", "solid ZnSO₄ from the Materials Project"], "adds_to_formation_energy_eV": 1.42}, "capture_of_a_carrier": {"charge_before": 0, "captures": "hole", "zero_phonon_line_eV": 1.62, "relaxation_energy_eV": 1.04, "mean_phonon_energy_meV": 21, "huang_rhys_factor": 49.0, "classical_barrier_to_nonradiative_capture_eV": 0.08, "emission_peak_if_radiative_eV": 0.59, "emission_width_at_300_K_eV": 0.56}}, "structure": {"cell": {"a": 4.958, "c": 9.901}, "sites": [["Zn", "8d", 0.1943, 0.25, 0.125], ["O", "4a", 0, 0, 0], ["S", "4b", 0, 0, 0.5]], "relaxed_in": "r²SCAN", "starting_structure": "a calculated one from the Open Quantum Materials Database"}, "ground_state": {"method": "r²SCAN", "program": "our DFT code", "energy_above_hull_meV_per_atom": 65, "magnetic_order": "none"}, "notes_on_the_results": {"notes": ["Aligned by the mean electrostatic potential, HSE06's valence-band top lies 0.57 eV below r²SCAN's, and its conduction-band bottom 0.26 eV above r²SCAN's, whose gap is 1.73 eV with the supercell's settings. Unless it is said below, a deep level stays put while those edges move, so its depth changes by that edge's shift.", "The level (+2/0) takes more than one electron at once (negative U), and there the charge +1 lies 0.25 eV higher.", "At a charge of +2, its 4 nearest Zn (at first 2.32 Å away) move about 0.4 Å outwards. At a charge of 0, its 4 nearest Zn (at first 2.32 Å away) move about 0.35 Å inwards.", "These energies put the crystal 65 meV per atom above its competing phases of other formulas, so it is taken as level with them, which narrows the chemical potentials' range or fixes them.", "At a charge of 0 the defect can capture a hole from the valence-band top, which frees 1.62 eV. The atoms then move, by 7.4 amu^½ Å in mass-weighted distance, and give 1.04 eV to phonons, so the emission peaks at 0.59 eV. Of that relaxation, 0.16 eV is the correction for the cell's size, mostly for the ions' polarisation beyond it. The motion and its forces are only those within the cell. By the forces that set off that motion, the phonons' mean energy is 21 meV, and so the Huang–Rhys factor is 49. That makes the band 0.35 eV wide at half its height in the cold, and 0.56 eV at 300 K. The two states' parabolas cross 0.08 eV up, which is the classical barrier to capture without light. Any error in HSE06's gap passes into these energies. This capture is at the level (+1/0), 1.62 eV above the valence-band top and 0.93 eV below the conduction-band bottom. That isn't among the levels above, since the state at a charge of +1 misses being stable by 0.25 eV where it comes nearest. In that state, with one unpaired electron and 53% of the atoms' spin on four Zn and four S, its 4 nearest Zn (at first 2.32 Å away) move about 0.1 Å outwards. Stiff modes rule the phonons' mean energy, so the Huang–Rhys factor is a lower bound. In our tests in GaN, this method's emission peaks were 0.15 to 0.9 eV too low.", "No run was made at a negative charge, since the search stops where PBEsol shows no level of the defect's own for more electrons, so such a state isn't ruled out.", "O₂ is taken as no richer than at 1000 K and 1 bar, and all else is at 0 K. With the Fermi level less than 1.05 eV above the valence-band top its energy is below zero, so it would form until it had pushed the Fermi level back. No growth is in equilibrium with so unstable a crystal. Its own atoms' chemical potentials are on average 0.07 eV higher than those that are used, and one element's may be many times that, which would shift the formation energies, but not the levels.", "HSE06 often makes so wide a gap too narrow, by a few tenths of an eV or, in the widest, by over 2 eV, so levels may lie further from one edge or both than is given, and one just inside the true gap may be missed. The edges' error also passes into the formation energies of charged states, and of those with a shallow or localised carrier."]}, "run_times": {"this_property": ["Our DFT code, r²SCAN single point (8 atoms, 75 k-points): 6 s on 4 vCPUs (Intel Xeon).", "Our DFT code, HSE06 single point with band energies (8 atoms, 75 k-points, bands at 1 k-point): 17 s on 16 vCPUs (AMD EPYC).", "Our DFT code, r²SCAN single point with band energies (8 atoms, 147 k-points, bands at 4 k-points): 8 s on 4 vCPUs (AMD EPYC).", "Our DFT code, r²SCAN DFPT Γ-point phonons, permittivity and Born charges with their ground state (8 atoms, 128 k-points, 432-point k-mesh for the density and further k-points of its own for the field's response): 28 s on 16 vCPUs (AMD EPYC).", "pydefect, finite-size charge corrections, 8 runs: 2 to 3 s each on 4 vCPUs, summing to 18 s.", "Its runs, timed or not, include those on the perfect crystal, and any on an element, but not those behind its hull of competing phases."]}}